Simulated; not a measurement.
{"formula": "ZnPdF5", "space_group": "C2/c", "property": "band gap", "method": {"name": "HSE06, without phonons or spin–orbit coupling", "program": "dft", "known_error": "In our one test on a magnet of a 4d or 5d metal HSE06's gap was about 2 eV wider than the measured one, and in 44 magnetic insulators of 3d metals it missed by 0.7 eV on average."}, "notes": ["HSE06's band edges were sought on its k-mesh, at points where the ground state's bands lie at or near their edges, and where its own levels pointed to a narrower gap. So a place that symmetry doesn't fix is usually taken from those bands, and is only rough.", "Excitations within a partly filled d shell can absorb light far below this gap.", "Coordinates of k are in the reciprocal axes of the conventional cell.", "The remaining notes are on the crystal's structure and ground state.", "r²SCAN can choose the wrong magnetic order, or give one to a crystal that really has none."], "structure": {"cell": {"a": 8.076, "b": 6.498, "c": 8.083, "beta": 115.07}, "sites": [["Zn", "4e", 0, 0.1062, 0.25], ["Pd", "4c", 0.25, 0.25, 0], ["F", "4e", 0, 0.7865, 0.25], ["F", "8f", 0.1148, 0.2985, 0.1477], ["F", "8f", 0.1994, 0.0442, 0.4941]], "relaxed_in": "r²SCAN", "starting_structure": "a calculated one from the Alexandria database"}, "values": {"band_gap_eV": 2.92, "gap_type": "indirect", "valence_top_at": "near k = (0.05, 0.67, 0.45)", "conduction_bottom_at": "zone-boundary point k = (1, 0, 0)", "least_direct_gap_eV": 3.01, "least_direct_gap_at": "near k = (0.76, 0.04, −0.25)", "sizes_of_the_largest_moments_within_atomic_spheres_μB": {"Pd": 0.59}}, "ground_state": {"method": "r²SCAN", "program": "dft", "energy_above_hull_meV_per_atom": 70, "band_gap_eV": 1.23, "magnetic_order": "antiferromagnetic"}, "notes_on_the_results": {"notes": ["The remaining notes are on the crystal's structure and ground state.", "Another structure of this formula, one built by analogy with a form of ZnNiF₅, in space group P-1, lies 10 meV per atom below the crystal."]}, "run_times": {"this_property": ["HSE06 single point with band energies (14 atoms, 45 k-points, bands at 9 k-points, spin-polarised): 55 s on 16 vCPUs (AMD EPYC)."]}}